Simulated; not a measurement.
{"material": "amorphous Hf₆₂Zr₃₈ oxide", "family": "optical oxide films and glasses", "design": {"base": "Hf", "second": "Zr", "second_percent": 38, "third": null, "third_percent": 0, "fourth": null, "fourth_percent": 0}, "nominal_atomic_percent": {"Hf": 20.67, "O": 66.67, "Zr": 12.67}, "method": "One cell of this glass, which learned potentials quenched from the melt and DFT then relaxed. One cell's values scatter about the glass's. Springs kept the hot anions from pairing. So fast a quench leaves more disorder than a real glass has, and the composition may really crystallise or unmix. VASP then calculated the cells in r²SCAN+rVV10 at one k-point, without spin. A cell counts as relaxed if no force is over 0.15 eV/Å. A learned potential proposes how the ions follow a strain or a field, and directions in which it slides are pinned. That can leave one cell's modulus a fifth too high. The moduli are Voigt's averages, an upper bound. Neighbours are counted within 1.32 times the cation's usual distance to its three nearest anions, and their means are over the cations. The mean bond length averages each kind of bond's median. The formation energy is from the elements' crystals and molecules, whose runs had their own cutoff and k-meshes, with no correction. The electrons' responses are plain r²SCAN's. The spectrum is of independent electrons on a finer mesh, with the empty bands raised by HSE06's shift. Tauc's line is fitted where α is 30,000 to 200,000 per cm, and no gap is given where it ends well below the cells' lowest transitions. The index is at 633 nm, from ε∞ in a finite field, with that spectrum's dispersion.", "check_against_measurements": {"summary": "Against measurements on dense films and bulk glasses of oxides and oxynitrides, this method's mean error, and its root-mean-square error in a change, were: density 1% low and 5% (45 cases); Young's modulus 18% low and 21% (29 cases); index 1% high and 3% (34 cases); dielectric constant κ 3% low and 37% (76 cases); Tauc gap 13% low and 23% (31 cases, and 1 with no value). Over amorphous materials of all sorts, they were 1% high and 2% for 50 bond lengths, and 1% high and 13% for 53 coordination numbers. No formation energy or thermal conductivity was compared.", "properties": {"density": {"bar": "met", "least_change_taken_as_resolved": "12%"}, "Young's modulus": {"bar": "missed, with an error in a change of 21% (23% among films), against a bar of 11% and 64% for predicting no change", "least_change_taken_as_resolved": "26%"}, "refractive index": {"bar": "missed, with an error in a change of 4.1% among films, against a bar of 3.5% and 19% for predicting no change", "least_change_taken_as_resolved": "7%"}, "dielectric constant κ": {"bar": "missed, with an error in a change of 37% (45% among films), against a bar of 15% and 90% for predicting no change", "least_change_taken_as_resolved": "57%"}, "Tauc gap": {"bar": "missed, with an error in a change of 23%, against a bar of 9% and 39% for predicting no change", "least_change_taken_as_resolved": "26%"}, "mean bond length": {"bar": "missed, with an error in a change of 2.7% among films, against a bar of 2% and 22% for predicting no change", "least_change_taken_as_resolved": "4%"}, "mean coordination number": {"bar": "missed, with an error in a change of 13% (15% among films), against a bar of 10% and 69% for predicting no change", "least_change_taken_as_resolved": "17%"}}}, "known_limit": "In the comparison with measurements, five of nine films with much La or Zr had a calculated κ of 1.6 to 1.8 times the measured one, though two of LaLuO₃ had a third too little. So a rise in κ that comes from adding either may not be real.", "atoms_in_the_cell": {"Hf": 21, "O": 68, "Zr": 13}, "density_g_per_cm3": 7.693, "youngs_modulus_gpa": 145.922, "mean_coordination": 6.353, "mean_bond_length_angstrom": 2.114, "formation_energy_ev_per_atom": -3.685, "static_dielectric_constant": 18.646, "refractive_index": 2.107, "tauc_gap_ev": 5.098, "bulk_modulus_gpa": 131.15, "shear_modulus_gpa": 55.502, "electronic_dielectric_constant": 4.299, "hse06_gap_between_levels_at_gamma_ev": 5.011, "failures": [], "structure_from_the_learned_potential": {"cubic_cell_side_angstrom": 10.941, "positions_angstrom": {"Hf": [[5.164, 2.167, 6.017], [2.266, 8.062, 9.101], [10.126, 4.072, 0.955], [5.738, 9.88, 5.039], [5.548, 7.791, 7.777], [9.314, 7.864, 8.345], [6.478, 4.68, 8.535], [1.9, 6.514, 1.81], [4.657, 5.157, 3.491], [8.888, 3.212, 6.09], [1.972, 3.802, 10.259], [10.827, 7.206, 4.713], [3.771, 10.708, 7.809], [2.631, 0.316, 0.361], [5.554, 9.897, 10.309], [0.422, 1.213, 3.303], [3.048, 7.843, 5.287], [8.538, 0.602, 1.121], [10.815, 9.385, 0.521], [0.359, 9.98, 6.598], [1.039, 4.212, 4.102]], "O": [[8.033, 4.656, 7.252], [6.705, 5.303, 10.643], [3.849, 4.152, 10.674], [8.756, 1.617, 7.999], [5.379, 3.994, 1.902], [4.21, 6.658, 2.009], [3.23, 7.141, 7.355], [6.656, 8.205, 6.068], [9.271, 5.962, 0.922], [10.697, 5.635, 3.169], [9.453, 9.767, 7.524], [8.272, 3.997, 2.009], [2.796, 6.916, 10.767], [10.793, 3.611, 9.972], [6.711, 9.551, 3.23], [6.63, 2.999, 9.573], [8.583, 4.743, 4.778], [4.84, 3.344, 4.387], [4.404, 8.662, 3.918], [3.46, 1.583, 1.63], [1.773, 7.398, 3.708], [1.935, 4.894, 8.534], [6.653, 9.632, 8.511], [0.137, 2.999, 2.35], [3.261, 1.412, 6.783], [4.222, 8.866, 8.985], [4.395, 9.865, 1.099], [9.335, 0.726, 3.118], [1.704, 1.785, 10.235], [4.965, 3.616, 7.462], [9.315, 8.454, 10.293], [10.026, 0.252, 10.593], [1.122, 4.938, 0.733], [5.63, 0.336, 6.89], [8.883, 2.447, 0.2], [9.558, 5.929, 9.112], [10.561, 2.691, 4.962], [1.701, 9.555, 10.45], [6.662, 1.614, 1.708], [0.474, 0.894, 7.717], [0.923, 0.33, 5.192], [0.446, 7.563, 8.459], [9.492, 6.923, 6.536], [7.209, 7.204, 1.834], [3.775, 5.99, 5.157], [1.931, 2.319, 4.112], [5.801, 5.919, 6.786], [5.818, 7.918, 10.922], [2.028, 9.784, 7.828], [1.22, 8.237, 5.981], [7.179, 2.196, 5.981], [0.507, 5.54, 5.711], [5.054, 0.754, 4.346], [10.634, 3.381, 7.375], [0.502, 7.79, 1.391], [7.339, 7.093, 8.663], [6.46, 5.957, 3.973], [1.017, 0.006, 1.732], [10.328, 9.298, 4.839], [2.59, 4.875, 3.018], [4.832, 6.008, 8.941], [7.202, 10.559, 0.122], [7.741, 10.535, 5.39], [9.219, 9.622, 1.762], [8.806, 7.473, 4.077], [4.136, 0.373, 9.732], [2.333, 3.89, 6.028], [4.265, 9.236, 6.371]], "Zr": [[4.634, 5.924, 0.017], [3.579, 5.118, 7.067], [7.555, 6.279, 5.792], [8.745, 9.689, 3.757], [7.695, 0.067, 7.338], [5.436, 8.42, 2.133], [4.959, 2.009, 2.736], [6.926, 3.325, 0.564], [8.395, 5.827, 2.878], [1.326, 2.118, 6.248], [10.355, 1.747, 9.242], [7.908, 7.046, 10.869], [10.912, 5.338, 7.828]]}}, "structure_relaxed_by_dft": {"cubic_cell_side_angstrom": 10.914, "positions_angstrom": {"Hf": [[5.129, 2.164, 5.998], [2.253, 8.029, 9.068], [10.11, 4.065, 0.954], [5.717, 9.865, 5.027], [5.52, 7.774, 7.745], [9.258, 7.879, 8.316], [6.464, 4.677, 8.501], [1.901, 6.498, 1.805], [4.642, 5.149, 3.485], [8.872, 3.187, 6.088], [1.975, 3.793, 10.238], [10.807, 7.183, 4.72], [3.761, 10.676, 7.794], [2.633, 0.303, 0.356], [5.543, 9.863, 10.285], [0.427, 1.201, 3.293], [3.038, 7.826, 5.27], [8.523, 0.608, 1.127], [10.792, 9.367, 0.518], [0.358, 9.961, 6.588], [1.038, 4.196, 4.104]], "O": [[8.045, 4.648, 7.242], [6.7, 5.281, 10.595], [3.866, 4.128, 10.591], [8.765, 1.629, 7.942], [5.353, 4.004, 1.87], [4.197, 6.644, 2.005], [3.222, 7.13, 7.335], [6.635, 8.191, 6.04], [9.268, 5.947, 0.939], [10.674, 5.613, 3.174], [9.42, 9.763, 7.503], [8.254, 3.97, 2.002], [2.793, 6.886, 10.737], [10.772, 3.646, 9.926], [6.694, 9.53, 3.22], [6.638, 2.98, 9.517], [8.558, 4.715, 4.765], [4.836, 3.338, 4.366], [4.392, 8.644, 3.909], [3.429, 1.611, 1.604], [1.767, 7.379, 3.7], [1.925, 4.892, 8.52], [6.625, 9.618, 8.489], [0.144, 2.978, 2.34], [3.251, 1.403, 6.765], [4.203, 8.841, 8.968], [4.356, 9.839, 1.097], [9.313, 0.724, 3.11], [1.676, 1.78, 10.199], [4.944, 3.611, 7.441], [9.297, 8.443, 10.266], [9.996, 0.257, 10.569], [1.131, 4.916, 0.747], [5.601, 0.332, 6.858], [8.872, 2.449, 0.172], [9.484, 5.939, 9.148], [10.535, 2.677, 4.946], [1.693, 9.526, 10.41], [6.642, 1.612, 1.694], [0.482, 0.88, 7.698], [0.922, 0.319, 5.169], [0.42, 7.532, 8.445], [9.473, 6.897, 6.539], [7.19, 7.175, 1.832], [3.765, 5.977, 5.144], [1.934, 2.307, 4.106], [5.788, 5.895, 6.76], [5.803, 7.89, 10.888], [2.021, 9.75, 7.812], [1.216, 8.215, 5.979], [7.148, 2.184, 5.985], [0.512, 5.524, 5.722], [5.024, 0.756, 4.33], [10.628, 3.367, 7.355], [0.502, 7.77, 1.392], [7.314, 7.086, 8.627], [6.441, 5.939, 3.972], [1.018, 10.907, 1.719], [10.296, 9.266, 4.843], [2.585, 4.864, 3.014], [4.825, 6.004, 8.913], [7.189, 10.499, 0.158], [7.721, 10.512, 5.374], [9.204, 9.599, 1.763], [8.781, 7.442, 4.089], [4.125, 0.37, 9.711], [2.34, 3.874, 6.003], [4.252, 9.207, 6.358]], "Zr": [[4.634, 5.901, 0.02], [3.559, 5.109, 7.056], [7.544, 6.262, 5.776], [8.718, 9.646, 3.752], [7.664, 0.099, 7.311], [5.423, 8.4, 2.13], [4.936, 2.009, 2.719], [6.914, 3.316, 0.543], [8.375, 5.801, 2.88], [1.329, 2.107, 6.234], [10.349, 1.759, 9.23], [7.914, 7.014, 10.836], [10.843, 5.329, 7.856]]}}, "run_times": ["melt and quench on the learned potential PET-MAD-S 1.6 (with VASP's single points, to correct its pressure), 5 runs (102 atoms): 7,560 to 8,184 s each on 4 vCPUs (AMD EPYC).", "r²SCAN+rVV10 relaxation in VASP, 6 runs (99 to 102 atoms): 311 to 1,099 s each on 16 vCPUs (AMD EPYC, Intel Xeon).", "r²SCAN response to a field in VASP, 4 runs (102 atoms): 1,179 to 2,175 s each on 16 vCPUs (AMD EPYC, Intel Xeon).", "r²SCAN+rVV10 force constants in VASP, 4 runs (102 atoms): 566 to 886 s each on 16 vCPUs (AMD EPYC).", "r²SCAN+rVV10 elastic constants in VASP, 6 runs (99 to 102 atoms): 871 to 1,364 s each on 16 vCPUs (AMD EPYC, Intel Xeon).", "HSE06 levels in VASP, 4 runs (102 atoms): 227 to 380 s each on 16 vCPUs (AMD EPYC).", "r²SCAN optical spectrum in VASP, 4 runs (102 atoms): 579 to 1,205 s each on 16 vCPUs (AMD EPYC, Intel Xeon).", "melt and quench on the learned potential PET-MAD-S 1.6 (99 atoms): 6,242 s on 4 vCPUs (AMD EPYC)."]}